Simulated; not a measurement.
{"formula": "Ag2MnCr2Se6", "space_group": "C2/m", "property": "surface energy and band edges", "of": {"face": "(1 3 -1)", "termination": "AgSe3, with MnCr2 at 0.22 Å beneath it as cut"}, "method": {"name": "r²SCAN on a slab", "program": "dft", "known_error": "Magnets with a gap are untested, and on ten faces of other crystals ionisation energies were on average 0.8 eV too low in r²SCAN and 0.4 eV off in HSE06, and up to 1.7 and 1.1 too low."}, "notes": ["The slab was started in the crystal's magnetic order, and no other was tried at the face.", "The band edges given are the crystal's own.", "The surface stress is rough: in our test on one face of a metal, it went from 0.8 to 1.9 N/m with the mesh and the thickness.", "The moments are sizes, for each element's outermost atoms, however deep those lie. Each is within a sphere whose radius is about 0.4 of its atom's shortest bond, so a change in that bond at the face changes the value by that alone.", "The slab's atoms weren't shaken in DFT, so any distortion that orders the orbitals at the face may have been missed. In our tests with a U on six faces whose ions have a choice of orbitals, shaking lowered two surface energies, by 12 and 23%.", "The slab is bare and stoichiometric. A learned potential (PET-OMat) chose its cut and starting positions, from which r²SCAN relaxed it, with its middle held. A reconstruction may have been missed.", "The remaining notes are on the crystal's structure and ground state.", "r²SCAN can choose the wrong magnetic order, or give one to a crystal that really has none."], "caution": "Some of these results are doubtful; see the notes after them.", "values": {"surface_energy_J_per_m2": 0.28, "ionisation_energy_eV": 5.33, "electron_affinity_eV": 5.16, "work_function_eV": 5.49, "gap_at_face_eV": 0.0, "tensile_surface_stress_averaged_over_directions_N_per_m": 0.3, "outer_atoms_move_out_from_slab_middle_A": {"Ag": -1.17, "Se": 0.35}, "moment_within_spheres_of_topmost_atoms_μB": {"Cr": 2.88, "Mn": 3.72}, "their_moment_within_spheres_in_the_crystal_μB": {"Cr": 2.92, "Mn": 3.43}}, "structure": {"cell": {"a": 6.359, "b": 11.011, "c": 6.921, "beta": 77.66}, "sites": [["Ag", "4g", 0, 0.1407, 0], ["Mn", "2c", 0, 0, 0.5], ["Cr", "4h", 0, 0.3322, 0.5], ["Se", "4i", 0.2812, 0, 0.7033], ["Se", "8j", 0.2113, 0.1667, 0.2934]], "relaxed_in": "r²SCAN", "starting_structure": "a calculated one from the Alexandria database", "slab": {"atoms": 154, "thickness_A": 19.3, "surface_cell": {"a": 11.01, "b": 15.84, "gamma": 99.3}}}, "ground_state": {"method": "r²SCAN", "program": "dft", "energy_above_hull_meV_per_atom": 31, "magnetic_order": "antiferromagnetic"}, "notes_on_the_results": {"notes": ["Relaxing forms new Ag–Se bonds of 2.60 Å in place of severed ones.", "It moves Ag atoms by up to 2.7 Å, so the values are of a face that has rearranged, and may no longer end as it was cut.", "The slab has no gap. That may be because its faces have states of their own, but also because its d or f electrons have filled other orbitals than in the crystal, so all its values are doubtful.", "In the slab's middle the Fermi level lies 0.2 eV under the crystal's gap. In a thick crystal, charge would pass between the face and the inside and bend the bands, so the ionisation energy and the affinity may be too low by about as much.", "HSE06 wasn't run on this slab, and so gives no band edges, but it gives the crystal a gap of 0.28 eV.", "The cut breaks 4.6 Cr–Se (2.52 to 2.55 Å), 2.3 Ag–Se (2.87 Å) and 2.3 Mn–Se (2.53 Å) bonds per nm², besides 2.3 Ag–Se (3.22 Å) and 1.2 Ag–Ag (3.10 Å) contacts, for the two new faces together.", "The remaining notes are on the crystal's structure and ground state.", "The crystal's relaxation moved far from the starting structure.", "Calculated moments can open a gap as narrow as this crystal's in one that is really a metal, as r²SCAN's do in TaSe₂, though a real gap may also be wider."]}, "run_times": {"this_property": ["The learned potential PET-OMat, first guess at the structure, which DFT may not use (22 atoms): 8 s on 4 vCPUs (Intel Xeon).", "The learned potential PET-OMat, screening and relaxations of candidate slabs, 4 runs: from 2.3 min (at most 96 atoms, 1 face) to 6.5 min (at most 124 atoms, 5 faces) on 16 vCPUs (AMD EPYC), summing to 18 min.", "r²SCAN relaxation in a fixed cell, 8 runs (spin-polarised, cell with vacuum): from 1.9 min (44 atoms, 24 k-points, 3 steps) to 14 min (110 atoms, 4 k-points, 17 steps) on 16 vCPUs, summing to 50 min.", "r²SCAN relaxation in a fixed cell (154 atoms, 12 k-points, spin-polarised, cell with vacuum, 5 steps): 12 min on 32 vCPUs (Intel Xeon).", "r²SCAN single point, 11 runs (spin-polarised): from 44 s (44 atoms, 8 k-points, cell with vacuum) to 15 min (22 atoms, 480 k-points) on 16 vCPUs, summing to 64 min.", "r²SCAN single point with band energies, 4 runs (spin-polarised): from 14 s (22 atoms, 24 k-points, bands at 1 k-point) to 11 min (88 atoms, 45 k-points, bands at 14 k-points, cell with vacuum) on 16 vCPUs (AMD EPYC), summing to 17 min.", "HSE06 single point with band energies, 2 runs (22 atoms, 24 k-points, bands at 3 k-points, spin-polarised): 59 to 85 s each on 32 vCPUs (AMD EPYC).", "PBEsol+U single point, 6 runs (22 atoms, 9 k-points, spin-polarised): 20 to 35 s each on 4 vCPUs (AMD EPYC), summing to 2.8 min.", "PBEsol+U search for the lowest filling of the orbitals (22 atoms, 9 k-points, spin-polarised, light settings): 54 s on 4 vCPUs (AMD EPYC).", "HSE06 single point with band energies (22 atoms, 24 k-points, bands at 5 k-points, spin-polarised): 1.8 min on 32 vCPUs (AMD EPYC).", "HSE06 single point (44 atoms, 8 k-points, spin-polarised, cell with vacuum): 14 min on 16 vCPUs (AMD EPYC).", "HSE06 single point (66 atoms, 8 k-points, spin-polarised, cell with vacuum): 29 min on 32 vCPUs (Intel Xeon).", "Together these used 68 vCPU-hours.", "These runs were for 3 cuts of its faces together."]}}